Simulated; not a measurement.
{"formula": "TaO(PO4)", "space_group": "Pnma", "property": "Seebeck coefficient against doping and temperature", "of": {"carriers": "holes"}, "method": {"name": "Boltzmann equation at a constant relaxation time, on HSE06's bands with spin–orbit coupling, as our own script fitted them to its levels and r²SCAN's", "program": "The DFT code and BoltzTraP2 26.3.1", "known_error": "In our only tests with gaps over 1 eV in r²SCAN, on three oxides and TiCoSb, whose gaps reach 2.2 eV, it fell short of all 14 measured coefficients, typically by a third. Our checks add no k-points between the lines that a note describes, so a value can occasionally be off by several times what they show, above all where many bands cross near an edge, as in a supercell."}, "notes": ["Each mass is that of one parabolic band with as many holes and the same conductivity or Seebeck coefficient.", "While one sign of carrier conducts, the coefficient depends on how the relaxation time changes with energy, and not on its length. The second set of values has scattering in proportion to the density of states, which in doped crystals missed measurements by more, nearly always falling short, and sometimes had the wrong sign.", "The highest power factor is sought among the dopings of 10¹⁷ to 10²¹ per cm³ that give the coefficient the carriers' own sign, and leave the Fermi level within 0.5 eV of the gap.", "Doping only moves the Fermi level in the static crystal's bands, which is crude at 10²¹ per cm³. Phonon drag and polarons are left out, and whether the crystal can be so doped or so heated isn't calculated.", "The remaining notes are on the crystal's structure and ground state.", "In a wide-gap oxide of Ti, V, Nb, Ta, Mo or W, the gap in r²SCAN is typically 0 to 15% below the measured edge of absorption, by our tests."], "caution": "Some of these results are doubtful; see the notes after them.", "structure": {"cell": {"a": 11.329, "b": 5.366, "c": 6.721}, "sites": [["Ta", "4c", 0.0625, 0.25, 0.1684], ["P", "4c", 0.346, 0.25, 0.9724], ["O", "4a", 0, 0, 0], ["O", "4c", 0.215, 0.25, 0.0295], ["O", "4c", 0.4186, 0.25, 0.1647], ["O", "8d", 0.1278, 0.5155, 0.3533]], "relaxed_in": "r²SCAN", "starting_structure": "a calculated one from the Materials Project"}, "values": {"net_doping_per_cm3": [1e+18, 1e+19, 1e+20, 1e+21], "seebeck_coefficient_microvolt_per_K": {"300 K": [705, 506, 308, 108], "600 K": [747, 548, 350, 146], "900 K": [768, 570, 371, 167]}, "seebeck_coefficient_with_scattering_by_density_of_states_microvolt_per_K": {"300 K": [714, 516, 319, 133], "600 K": [771, 572, 374, 171], "900 K": [784, 586, 387, 180]}, "seebeck_coefficient_by_axis_microvolt_per_K": {"a": {"300 K": [658, 459, 260, 47], "600 K": [699, 501, 302, 102], "900 K": [786, 588, 392, null]}, "b": {"300 K": [712, 513, 314, 113], "600 K": [751, 552, 353, 148], "900 K": [768, 570, 370, 165]}, "c": {"300 K": [647, 448, 249, 44], "600 K": [694, 496, 297, 100], "900 K": [755, 556, 359, 182]}}, "conductivity_over_relaxation_time_1e18_per_ohm_m_s": {"300 K": [0.012, 0.12, 1.2, 11], "600 K": [0.011, 0.11, 1.1, 11], "900 K": [0.01, 0.1, 1.0, 9.6]}, "conductivity_over_relaxation_time_by_axis_1e18_per_ohm_m_s": {"a": {"300 K": [0.0015, 0.015, 0.14, 0.91], "600 K": [0.00089, 0.0089, 0.087, 0.63], "900 K": [0.00073, 0.0073, 0.072, null]}, "b": {"300 K": [0.032, 0.32, 3.2, 32], "600 K": [0.031, 0.31, 3.1, 30], "900 K": [0.029, 0.29, 2.8, 27]}, "c": {"300 K": [0.0027, 0.027, 0.26, 1.5], "600 K": [0.0015, 0.015, 0.15, 1.1], "900 K": [0.0012, 0.012, 0.12, 0.96]}}, "fermi_level_below_the_valence_band_top_eV": {"300 K": [-0.16, -0.1, -0.04, 0.05], "600 K": [-0.35, -0.23, -0.11, 0.03], "900 K": [-0.56, -0.38, -0.2, 0.0]}, "conductivity_mass_in_electron_masses": {"300 K": [2.3, 2.3, 2.3, 2.5], "600 K": [2.5, 2.5, 2.5, 2.7], "900 K": [2.8, 2.8, 2.8, 2.9]}, "seebeck_mass_in_electron_masses": {"300 K": [5.1, 5.1, 5.0, 4.0], "600 K": [3.6, 3.6, 3.5, 2.9], "900 K": [2.8, 2.8, 2.8, 2.4]}, "highest_power_factor_over_relaxation_time_1e10_W_per_m_K2_s": {"300 K": 17, "600 K": 24, "900 K": 27}, "doping_at_that_power_factor_per_cm3": {"300 K": 4e+20, "600 K": 6e+20, "900 K": 8e+20}, "seebeck_coefficient_at_that_power_factor_microvolt_per_K": {"300 K": 178, "600 K": 188, "900 K": 188}, "gap_of_these_bands_eV": 4.56}, "ground_state": {"method": "r²SCAN", "program": "dft", "energy_above_hull_meV_per_atom": 0, "magnetic_order": "none"}, "notes_on_the_results": {"notes": ["The bands are r²SCAN's, corrected by a fit to HSE06's own levels at 36 k-points. Near the edges the fit misses a point that is left out of it by about 2 meV, on average.", "The bands have a gap of 4.56 eV, against a gap of 3.50 eV in r²SCAN with spin–orbit coupling.", "Within 0.3 eV of their top, the valence bands have maxima at Γ (one valley) and at the zone-boundary point k = (0.5, 0, 0.5) (one valley, shared by 2 bands). Here k is in the reciprocal axes of the conventional cell. Valleys with a barrier of under 15 meV between them count as one. Where two bands cross, the interpolation can make the crossing look like a valley.", "The sums count the calculated bands' states within 1.2 eV of the band edges, with BoltzTraP2's limit on the Fermi function's argument (fd._FD_XMAX) set to 60. For the second set, our script finds the mean squared velocity at each energy in bins of 0.005 meV, on up to eight randomly shifted k-meshes.", "BoltzTraP2 interpolated the bands from 670 k-points that symmetry leaves distinct, and misses further points near the edges by about 1 meV. The crystal's lattice planes lie up to 11.3 Å apart, so each k-point near a band edge was put on a line of 16 across the zone, at right angles to those planes. As a check, the sums were repeated with lines of half as many, and with a Fourier series that is smoother from one line to the next, each time with other random shifts. That changes the given tables of Seebeck coefficients and conductivities by 5% or less, with a coefficient's size taken as at least 86 μV/K and at most 500. Any that it changes by over 5%, or doesn't give, is null, as is an axis's coefficient wherever its conductivity is. So is any mass or power factor that rests on one, or itself changes by over 10%, or whose best doping isn't settled.", "The values without an axis are for grains of all orientations side by side. It can conduct under 5% as well along a and along c as it does at best, so the coefficient there is of little use.", "The remaining notes are on the crystal's structure and ground state.", "The crystal's relaxation began in space group P2_1/m with 28 atoms in the primitive cell, and ended within 0.03 Å of the higher symmetry of space group Pnma."]}, "run_times": {"this_property": ["r²SCAN+SOC single point with band energies, 5 runs (28 atoms, 24 k-points): from 14 s (bands at 6 k-points) to 55 s (bands at 74 k-points) on 16 vCPUs (AMD EPYC), summing to 3.2 min.", "Gaussian-process model of a hybrid's correction to the bands, 3 runs: 2 to 3 s each on 4 vCPUs (AMD EPYC), summing to 8 s.", "HSE06+SOC single point with band energies, 4 runs (28 atoms, 12 k-points, light settings): from 65 s (bands at 6 k-points) to 1.8 min (bands at 9 k-points) on 32 vCPUs (AMD EPYC), summing to 5.9 min.", "r²SCAN+SOC single point with band energies, 7 runs (28 atoms, 24 k-points): from 49 s to 2.5 min (both of those: bands at 71 k-points) on 16 vCPUs (Intel Xeon), summing to 14 min.", "BoltzTraP2, band interpolation and Boltzmann transport, 3 runs (28 atoms, 20 bands): from 21 s to 49 s (both of those: 670 irreducible k-points) on 4 vCPUs, summing to 1.8 min.", "BoltzTraP2, band interpolation and search for valleys (28 atoms, 20 bands, 178 irreducible k-points): 5 s on 4 vCPUs (AMD EPYC).", "Together these used 7.9 vCPU-hours."]}}